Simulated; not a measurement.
{"formula": "LaBiCu2O2Te2", "space_group": "P4mm", "property": "effective masses", "method": {"name": "r²SCAN without spin–orbit coupling or phonons, as the bare bands' conductivity masses, averaged over each edge's carriers at 300 K", "program": "The DFT code and BoltzTraP2 26.3.1"}, "notes": ["A carrier's mass is the harmonic mean over directions.", "The distance to the next band is the least at one k-point, among the states within 0.1 eV of the edge.", "Spin–orbit coupling on its heavy atoms can change the masses markedly.", "The remaining notes are on the crystal's structure and ground state.", "r²SCAN puts Cu's and Ag's filled d levels too high, so such a compound's gap is typically 0.6 to 1.1 eV too narrow, and can close.", "With spin–orbit coupling a gap in r²SCAN is usually too narrow, so it needn't be nearer the real one than the gap without."], "caution": "Some of these results are doubtful; see the notes after them.", "values": {"electron_mass_mₑ": 0.12, "electron_masses_by_direction_mₑ": {"in the ab plane": 0.084, "along c": 0.49}, "electron_density_of_states_mass_mₑ": 0.14, "effective_density_of_conduction_states_at_300_K_per_cm3": 1.3e+18, "conduction_bottom_at": "Z", "distance_to_the_next_conduction_band_eV": 1.39, "hole_mass_mₑ": 0.61, "hole_masses_by_direction_mₑ": {"in the ab plane": 0.42, "along c": 7.2}, "hole_density_of_states_mass_mₑ": 3.5, "effective_density_of_valence_states_at_300_K_per_cm3": 1.6e+20, "valence_top_at": "Γ", "distance_to_the_next_valence_band_eV": 0.0}, "structure": {"cell": {"a": 4.113, "c": 9.483}, "sites": [["La", "1a", 0, 0, 0], ["Bi", "1b", 0.5, 0.5, 0.2513], ["Cu", "2c", 0.5, 0, 0.6305], ["O", "2c", 0.5, 0, 0.1307], ["Te", "1a", 0, 0, 0.4556], ["Te", "1b", 0.5, 0.5, 0.8058]], "relaxed_in": "r²SCAN", "starting_structure": "a calculated one from the Open Quantum Materials Database"}, "ground_state": {"method": "r²SCAN", "program": "dft", "energy_above_hull_meV_per_atom": 60, "magnetic_order": "none"}, "notes_on_the_results": {"notes": ["Two bands meet at the valence top.", "Spin–orbit coupling may invert these bands, which would make these masses false."], "on_the_method": {"known_error": "Spin–orbit coupling takes much of this crystal's gap, so these masses can be far off, which our tests don't cover."}}, "run_times": {"this_property": ["r²SCAN single point with band energies, 3 runs (8 atoms, 128 k-points): from 14 s (bands at 1 k-point) to 40 s (bands at 135 k-points) on 4 vCPUs (AMD EPYC), summing to 77 s.", "r²SCAN single point with band energies, 4 runs (8 atoms, 128 k-points): from 12 s to 25 s (both of those: bands at 320 k-points) on 16 vCPUs (AMD EPYC), summing to 70 s.", "BoltzTraP2, band interpolation and Boltzmann transport (8 atoms, 3 bands, 646 irreducible k-points): 22 s on 4 vCPUs (AMD EPYC).", "Together these used 25 vCPU-minutes."]}}